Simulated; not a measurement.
{"film": "amorphous Ga₂O₃", "defect": "one added H", "series": "Added H atoms in amorphous Ga₂O₃, from site to site", "method": "Plane-wave PAW DFT in our DFT code, at the one k-point (¼, ¼, ¼) and at the film's own fixed lattice. r²SCAN found the structures, with the middle of a smooth cutoff at 330 eV in the searches and then at 540 eV. HSE06, DD-PBE0 and HISS are single points at those structures, at 510 eV. DD-PBE0 has 1/ε∞ = 0.307 of exact exchange, by the film's calculated ε∞, and HISS is a double range-separated hybrid. An even number of electrons was relaxed without spin, and then tested for a lower magnetic state in r²SCAN, but in the hybrids only at saddles with a narrow gap. \"HSE06, relaxed\" is no single point, but has each structure converged again in HSE06. At each charge DFT relaxed starting structures about the site, and for a full shell that stayed there a learned potential proposed more. The lowest form at the site was taken, which needn't be the lowest in the cell. Where hops were searched, it then settled, step by step, into any lower minimum that it reaches with its electrons kept, either over less than 0.2 eV or, if that minimum is no hop away, by a way no higher than its lowest hop. Values are for the settled form unless they say otherwise. H was searched throughout one sphere, of radius 3.5 Å about an O, so its forms lie at different places. At +1 it's a hydroxyl. At −1 it was searched as H⁻ on metal, and separately as a hydroxyl beside two electrons that metals trap within 4.2 Å of the H, and a level takes the lower of those in each method unless it says otherwise. That second search mostly began by drawing two metals together as the O between them made way. It had no learned potential, hops or settling, so how fast its form arises is unknown, and charge 0 wasn't started from it. A formation energy has the Fermi level at the conduction edge, counts O from ½O₂ and H from ½H₂ at rest, and has Kumagai and Oba's correction for a charge's images. A level (q/q′) is the Fermi level at which those charges tie. Levels are counted from the same method's conduction edge in the perfect cell, with its atoms at rest, so a negative one is in the gap and a positive one in the band. That edge is at Γ, from a 2×2×2 mesh. Electrons that spread over more than a quarter of the atoms are the band's, and give no value. Atoms' shares and charges, lengths and harmonic wavenumbers are r²SCAN's. A free energy adds the ideal gas and three modes for each atom that comes or goes, and no other change in the film's vibrations or edges. To see whether the glass itself had relaxed, each full shell's form was undone, with any missing O put back in the best of up to 25 holes. A form one hop away wasn't, and may include such a gain. It's the end of one of the lowest few hops, and others may end lower. In, Ga and Zn count as bonded to O within 2.65, 2.35 and 2.5 Å, and to H within 2.45, 2.2 and 2.25. A bond to O is broken or made if it passes that by 0.15 Å on both sides. Coordinates are in Å from the O, the vacant site, the H or the middle of two H.", "film's_making": "The film is modelled by 8 cubic, periodic and stoichiometric cells of 180 atoms, with no surface and no hydrogen of their own. A learned potential cooled each from a melt, at 10 K/ps from 1,900 to 700 K, at no pressure. r²SCAN relaxed the cells to zero pressure, though a cube keeps a shear stress of about 1 GPa, and aged them: it put a vacancy (neutral, and +2) or a proton at each O, or a hydride beside each metal atom, relaxed, undid that and relaxed again, and kept any form that was over 0.04 eV lower with no O–O or metal–metal bond. A wider search can still find lower ones. A sputtered or ALD film isn't made so, and its structure may differ.", "known_errors": "At 34 sites r²SCAN's search was repeated with twice the effort and another seed. Of their 60 forms, 49 kept their energy within 0.05 eV. Seven came out lower, by up to 0.4 eV (about 30% of r²SCAN's gap), and four higher, by up to 0.75. Forms in five compositions were relaxed again in cells eight times as large, in r²SCAN at the lower cutoff and with no new search. Some bare vacancies then gave their electrons to the band, and fell by 0.4 to 1.5 eV (30% of r²SCAN's gap or more), so the small cell can hold forms that a film wouldn't. They were all three neutral ones whose filled level lay within 0.3 eV of the conduction edge, three of 13 from there to 0.7, and seven of nine at +1 within 0.6, but none of 13 deeper forms. With electrons kept at the defect, 39 levels moved by 0.05 eV (root mean square; 4% of that gap), and 81 formation energies by 0.06, but 20 others, in which more than five atoms move over 0.5 Å, by 0.18 (15%). At the same structures, 16 r²SCAN levels differed in VASP by 0.04 eV, and 40 formation energies by 0.07 (root mean squares; 3 and 5% of the gap). From each method's conduction edge, 29 levels lay on average 0.57 eV higher in r²SCAN than in the RPA with G₀W₀'s edge, and 0.40 higher in HSE06 (19 and 14% of G₀W₀'s gap). DD-PBE0's and HISS's differed from the RPA's by 2 and 5% of it (root mean squares), though their gaps are 17% wider. Those tests were made before the hydroxyl was searched at −1. With about twice the starts its energy stayed within 0.05 eV at 17 of 24 sites, fell at six, by up to 0.3 eV (about 25% of r²SCAN's gap), and rose at one, by 0.4. A site then also starts from the whole cell's other minima, which lowered about one in eight, by a median of 0.3 eV and up to 1.2. Others may be missed by as much. In cells eight times as large, 20 forms with two electrons trapped beside one H were relaxed again too. Five of the nine whose filled level lay over r²SCAN's conduction edge or within 0.3 eV of it gave them to the band, but none of 11 deeper ones. With their electrons kept, their levels moved by 0.05 eV (root mean square; 3% of r²SCAN's gap). With the hydroxyl, 13 r²SCAN levels differed in VASP by 0.02 eV (2% of the gap), and 11 lay on average 0.57 eV over the RPA's, HSE06's 0.36 over, DD-PBE0's 0.04 under and HISS's 0.06 over (19, 12, 1 and 2% of G₀W₀'s gap). The correction for images puts its whole charge at the H, which by a model of two point charges lowers its level by about 0.02 eV.", "lab_check": "We found no measured thermodynamic level or formation energy of this defect in an amorphous film, so those and their trends with composition are unchecked. r²SCAN and HSE06 make H a shallow donor in crystalline ZnO, In₂O₃ and β-Ga₂O₃, as H or muonium is observed to be, while DD-PBE0 and HISS put its (+1/−1) level 0.3 eV under β-Ga₂O₃'s conduction edge. In dense amorphous InGaZnO₄ each method makes the lowest H⁺ stabler than the lowest H⁻ up to the conduction edge, in all eight cells, and in HSE06 no neutral atom was stable at any of 58 sites, as measured carriers and muons imply. A hydroxyl beside two trapped electrons, which was searched after that check, is stabler than the cell's lowest H⁺ at the edge in one of them in DD-PBE0 and HISS, and in none in r²SCAN or HSE06. With no bar set, H⁻'s filled level there (at the 50 or so sites where it stood out from the valence band) was on average 27% shallower in HSE06 than a measured state that grows with H but may be OH's, and 3 to 6% deeper in HISS and DD-PBE0. Five of hydrogen's harmonic wavenumbers in crystalline ZnO and In₂O₃ were 5.3% from measured ones in r²SCAN (root mean square, with the stretches' anharmonicity taken out), which just misses our bar of 5%. HSE06's gap of amorphous InGaZnO₄ is 21% under measured ones, and DD-PBE0's and HISS's are 8 to 9% over.", "cell": {"atoms": "Ga72 O108", "side_Å": 12.74, "film's_density_g/cm³": 5.26}, "site": "cell 3, site 148, an O that was chosen at random, apart from its cell's others", "cell's_gap_eV": {"r²SCAN": 2.41, "HSE06": 3.58, "DD-PBE0": 4.88, "HISS": 4.64, "HSE06, relaxed": 3.61}, "calculated_static_permittivity_in_the_correction": 11.1, "charges": [{"charge": "+1", "starting_structures": "62, of which 9 went to another place or bonding", "hydrogen_is": "a hydroxyl", "hydrogen": [{"nearest_O_Å": 0.983, "next_O_Å": 1.92, "between_those_O_Å": 2.89, "nearest_O's_metals": "Ga at 1.88 Å (4 O), Ga at 1.99 Å (5 O)", "Bader_charge_e": 0.62}], "from_the_chosen_site_Å": 2.89, "film's_change": {"furthest_move": "Ga by 1.07 Å", "move_over_0.5_Å": "2 Ga and 5 O", "bonds_broken": "6 Ga–O", "bonds_made": "3 Ga–O"}, "atoms_within_3.5_Å_xyz": "H 0.00 0.00 0.00; O -0.79 -0.53 -0.27; O 1.26 1.32 0.60; Ga -1.20 -1.77 1.08; Ga -2.25 0.67 -0.87; O -1.70 1.99 0.34; O -0.17 -1.10 2.44; Ga 0.08 2.67 0.30; O 0.01 2.37 -1.72; O 0.86 -0.52 -2.81; Ga 1.52 -0.53 2.64; O -1.78 0.31 -2.68; Ga 1.04 1.28 -2.83; Ga -0.92 -1.38 -2.97; O 2.57 -1.70 1.61", "H's_wavenumbers_cm⁻¹": [3393, 1168, 785], "formation_energy_eV": {"r²SCAN": -0.05, "HSE06": 0.14, "DD-PBE0": 0.6, "HISS": 0.29, "HSE06, relaxed": 0.17}, "of_which_the_images'_correction_in_r²SCAN_eV": 0.11}, {"charge": "0", "searched_without": "any start from the hydroxyl beside trapped electrons, which with one electron may be a form too, and the lowest", "starting_structures": "2, of which 2 gave electrons to the conduction band", "no_form": "r²SCAN found none here, and the hybrids weren't tried."}, {"charge": "−1", "searched_as": "H⁻ on metal", "starting_structures": "45, of which 8 went to another place or bonding and 1 gave electrons to the conduction band", "hydrogen_is": "H on metal", "hydrogen": [{"nearest_O_Å": 2.266, "its_metals": "Ga at 1.54 Å (3 O), Ga at 1.86 Å (4 O)", "Bader_charge_e": -0.44}], "from_the_chosen_site_Å": 2.35, "film's_change": {"furthest_move": "O by 0.91 Å", "move_over_0.5_Å": "1 O", "bonds_broken": "4 Ga–O", "bonds_made": "2 Ga–O"}, "atoms_within_3.5_Å_xyz": "H 0.00 0.00 0.00; Ga -1.09 0.04 -1.09; Ga 1.84 0.25 -0.10; O 1.64 -0.85 1.32; O 1.44 0.85 -1.77; O -2.18 1.23 -0.07; O -0.78 0.21 2.37; O 1.55 1.81 1.01; O -1.37 -1.76 -1.30; Ga 0.96 0.88 2.60; O -1.01 0.92 -2.73; Ga -2.05 1.51 1.89; Ga 1.29 -2.63 1.59; Ga 0.59 3.37 0.35; Ga -0.38 -3.32 -0.90", "H's_wavenumbers_cm⁻¹": [2105, 985, 641], "highest_filled_Kohn–Sham_level_with_over_8%_on_H,_where_near_or_over_the_valence_edge_eV": {"r²SCAN": -2.12, "HSE06": -3.12, "DD-PBE0": -4.37, "HISS": -4.05, "HSE06, relaxed": -3.12}, "formation_energy_eV": {"r²SCAN": 0.98, "HSE06": 0.79, "DD-PBE0": 0.24, "HISS": 0.38, "HSE06, relaxed": 0.76}, "of_which_the_images'_correction_in_r²SCAN_eV": 0.13, "to_add_for_a_free_energy_eV": {"for its H, against 0.05 bar of H₂": {"100 °C": 0.35, "250 °C": 0.47}}}, {"charge": "−1", "searched_as": "a hydroxyl beside two trapped electrons", "starting_structures": "85, of which 3 gave electrons to the conduction band, 26 went to another place or bonding and 5 trapped their charge elsewhere in the film", "hydrogen_is": "a hydroxyl", "hydrogen": [{"nearest_O_Å": 0.969, "next_O_Å": 2.38, "between_those_O_Å": 2.59, "nearest_O's_metals": "Ga at 1.85 Å (4 O), Ga at 1.94 Å (5 O)", "Bader_charge_e": 0.61}], "trapped_electrons": {"of_the_highest_filled_level": "Ga with 3 O has 21% (and gains 0.67 e), Ga with 3 O has 18% (and gains 0.59 e)", "closest_of_those_metals": "Ga–Ga at 2.38 Å, against 3.41 in the perfect film"}, "from_the_chosen_site_Å": 0.84, "film's_change": {"furthest_move": "O by 1.31 Å", "move_over_0.5_Å": "4 O and 4 Ga", "bonds_broken": "7 Ga–O", "bonds_made": "3 Ga–O"}, "atoms_within_3.5_Å_xyz": "H 0.00 0.00 0.00; O -0.63 0.73 0.10; Ga -0.59 1.81 -1.40; O 1.03 1.07 -1.87; Ga -0.53 1.34 1.93; O 0.80 -0.06 2.27; O 0.56 -2.08 -1.23; O -2.15 -1.13 -1.16; Ga 1.29 -0.80 -2.37; Ga -2.74 -0.89 0.65; O -2.13 0.24 2.06; O -1.67 -2.46 0.90; O 0.73 2.75 1.47; Ga -1.38 -2.87 -1.00; O 3.06 1.24 0.79", "H's_wavenumbers_cm⁻¹": [3693, 1043, 624], "trapped_electrons'_Kohn–Sham_level_eV": {"r²SCAN": -1.53, "HSE06": -2.35, "DD-PBE0": -3.53, "HISS": -3.11, "HSE06, relaxed": -2.36}, "formation_energy_eV": {"r²SCAN": 0.97, "HSE06": 0.69, "DD-PBE0": 0.13, "HISS": 0.19, "HSE06, relaxed": 0.66}, "of_which_the_images'_correction_in_r²SCAN_eV": 0.09, "relaxed_at_+1,_in_r²SCAN_at_the_lower_cutoff": {"over_the_form_given_at_+1_eV": 1.31, "film's_furthest_atom_from_its_first_place_Å": 1.26}}], "level_(+1/−1)_from_the_conduction_edge_eV": {"r²SCAN": 0.51, "HSE06": 0.28, "DD-PBE0": -0.23, "HISS": -0.05, "HSE06, relaxed": 0.25}, "that_level_with_each_form_at_−1_eV": {"searched as H⁻ on metal": {"r²SCAN": 0.51, "HSE06": 0.32, "DD-PBE0": -0.18, "HISS": 0.04, "HSE06, relaxed": 0.3}, "searched as a hydroxyl beside two trapped electrons": {"r²SCAN": 0.51, "HSE06": 0.28, "DD-PBE0": -0.23, "HISS": -0.05, "HSE06, relaxed": 0.25}}, "stable_charge_at_the_conduction_edge,_before_any_hop": {"r²SCAN": "+1", "HSE06": "+1", "DD-PBE0": "−1", "HISS": "−1", "HSE06, relaxed": "+1"}, "those_methods_agree_on_it": false, "notes": ["At charge +1, the film doesn't go back once the defect is undone, but in r²SCAN stays 0.19 eV over where it began.", "In the second form at −1, the film doesn't go back once the defect is undone, but in r²SCAN stays 0.53 eV over where it began."], "note_on_the_runs": "A run of rough relaxations has up to four, with the time of all and the steps of the longest.", "run_times": ["rough r²SCAN relaxations of a search, in our DFT code, 34 runs (180 to 181 atoms): 42 to 620 s each on 8 vCPUs (AMD EPYC, Intel Xeon).", "relaxations with a learned potential, and not DFT, 2 runs (181 atoms): 8 to 9 s each on one shared H100.", "r²SCAN relaxation and single point, in our DFT code, 6 runs (180 to 181 atoms): 239 to 266 s each on 8 vCPUs (AMD EPYC, Intel Xeon).", "single points in HSE06, DD-PBE0, HISS, with the search for lower states, in our DFT code, 3 runs (180 to 181 atoms): 41 to 53 s each on one H200.", "HSE06 relaxation and single point, in our DFT code, 3 runs (180 to 181 atoms): 20 to 26 s each on one H200.", "r²SCAN force constants by finite differences, in our DFT code, 3 runs (181 atoms): 262 to 456 s each on 8 vCPUs (AMD EPYC).", "the molecule H₂ in each method, in our DFT code (2 atoms): 47 s on one H200.", "rough r²SCAN relaxations of a search, in our DFT code, 24 runs (180 to 181 atoms): 230 to 1,704 s each on 4 vCPUs (AMD EPYC, Intel Xeon).", "single points in HSE06, DD-PBE0, HISS, with the search for lower states, in our DFT code (181 atoms): 2,059 s on 16 vCPUs (Intel Xeon).", "HSE06 relaxation and single point, in our DFT code (181 atoms): 1,217 s on 16 vCPUs (Intel Xeon).", "single points in r²SCAN, HSE06, DD-PBE0, HISS, with the search for lower states, in our DFT code (180 atoms): 117 s on one H200.", "single points in HSE06, with the search for lower states, in our DFT code (180 atoms): 40 s on one H200."]}